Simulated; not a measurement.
{"formula": "NpAl4", "space_group": "Imma", "property": "altermagnetism and spin splitting", "method": {"name": "r²SCAN", "program": "dft", "known_error": "Its classing of a given order agreed with a second analysis for all 137 antiferromagnets in our tests, so it is as sure as the calculated order and structure."}, "notes": ["These values belong to the calculated collinear order, which may well not be the real one, and another order would have others.", "The values leave out spin–orbit coupling.", "The remaining notes are on the crystal's structure and ground state.", "A partly filled 5f shell has several states in r²SCAN, and a calculation can end in one that is up to 0.1 eV per atom above the lowest, with another gap and another ranking of the magnetic orders. In our tests, r²SCAN's volumes for metals with moments on uranium, plutonium or americium ran from 6% too small to 15% too large.", "The moments on neptunium are the spins alone, without the orbital moment, which opposes the spin and is usually as large or larger. The real moments on neptunium, and their order, may be quite different, and in many such metals they vanish.", "DFT can miss strong correlation in the 5f bands of neptunium, so the real states at the Fermi level may be quite different.", "r²SCAN can give a metal moments that are too large, or that the real one lacks, and can choose the wrong order."], "caution": "The crystal's structure or ground state is in some doubt; see the notes after the results.", "values": {"is_altermagnet": false, "largest_spin_moment_within_a_sphere_μB": 3.63}, "structure": {"cell": {"a": 4.4, "b": 6.276, "c": 13.759}, "sites": [["Np", "4e", 0, 0.25, 0.3882], ["Al", "4a", 0, 0, 0], ["Al", "4e", 0, 0.25, 0.6136], ["Al", "8h", 0, 0.0332, 0.8017]], "relaxed_in": "r²SCAN", "starting_structure": "a calculated one from the Materials Project"}, "ground_state": {"method": "r²SCAN", "program": "dft", "energy_above_hull_meV_per_atom": 0, "magnetic_order": "antiferromagnetic"}, "notes_on_the_results": {"notes": ["In the calculated order, spins are opposed in 2/3 of the Np–Np pairs at 4.40 Å and in all at 6.22 Å. The real crystal's pattern can be another.", "It isn't an altermagnet, since an inversion takes one spin's atoms to the other's, which makes the two spins' bands the same at every k-point. None of the orders that were searched is one.", "The remaining notes are on the crystal's structure and ground state.", "Learned potentials relaxed some other structures of this formula and put them higher, and DFT didn't calculate them, so one may still be lower.", "Against the structure on which the magnetic orders were first compared, the lowest one's relaxation strains the crystal by up to 1.0%.", "Spin–orbit coupling takes the ground state's density of states at the Fermi level from 0.28 to 0.22 per eV per atom."]}}